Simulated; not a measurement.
{"material": "amorphous Al₀.₅Ba₀.₅O₀.₇₆N₀.₃₃ on GaN", "family": "amorphous insulators on GaN and silicon carbide", "design": {"channel": "GaN", "host": "Ba", "guest": "Al", "share": 0.5, "nitrogen": 0.3}, "what": "one periodic stack of amorphous Al₀.₅Ba₀.₅O₀.₇₆N₀.₃₃ and GaN(0001), with two interfaces", "formula": "Al28Ba28Ga120H18N140O49", "method": "Quenched from the melt with the learned potential PET-MAD, and partly relaxed in r²SCAN with the channel's inner planes held. The barriers use this stack's line-up, HSE06 edges for the channel, and dielectric-dependent PBE0 edges for the vibrating glass. The channel is two mirrored halves, whose backs are capped with hydrogen and face each other across a gap.", "check_against_measurements": {"summary": "Barriers for holes were compared with 18 photoemission values from three groups, mostly of simple oxides on GaN. A change of insulator within one group's values was 0.63 eV off, against 1.03 eV for predicting no change, but among the metal oxides alone it was hardly better than predicting no change. Barriers for electrons failed the same check (1.6 eV off, no better than no change), and oxynitrides, the interface's own dipole and the other properties are unchecked.", "properties": {"barrier for holes": {"bar": "missed, with an error in a change of 0.63 eV, where 0.5 was allowed and predicting no change gives 1.03", "least_change_taken_as_resolved": "0.65 eV"}}, "failed": {"barrier for electrons": "an error in a change of 1.63 eV, against a bar of 0.50 and 1.60 for predicting no change"}}, "known_limit": "Against 12 measured cases on GaN and SiC, ten of this method's conduction edges were within about 0.8 eV, as often high as low. MgO's was about 3 eV too low, and that of an oxide of Al and Ti 1.5 eV too high. So a change in the barrier for electrons between insulators was no better than predicting none.", "caveats": ["By our own rule, a cell is partly crystallised if its cations' strongest Bragg peak is over half a perfect crystal's. Glassy ones have 0.15 to 0.4 of it, and some lie between.", "The hybrid's gaps of these glasses can miss those of real films by about 2 eV either way. Silica's is 9.9 eV against a measured 8.9 (Afanas'ev and Stesmans, 2000), and MgO's barriers on GaN are 2.3 eV for holes and 0.1 for electrons, against a measured 1.2 and 2.8 (Supardan and colleagues, 2019)."], "against_photoemission": "This very pair wasn't compared. In the check's Al₂O₃ on GaN, the insulator's conduction edge over the channel's valence edge is 0.13 eV above the median of 3 series of measurements (whose values span 0.8 eV), and the barrier for holes is within 0.1 eV of the median of 2 series of measurements (whose values span 0.8 eV). In the check's Al₀.₆₄Ti₀.₃₆O₁.₆₈ on GaN, the insulator's conduction edge over the channel's valence edge is 1.55 eV above one group's measured value, and the barrier for holes is 0.66 eV above one group's measured value. Nitrogen moves the valence edge, and this design may miss by another amount.", "quench_ps": 13.8, "partly_crystallised": false, "strongest_bragg_peak_of_the_cations": 0.152, "barriers_ev": {"electrons": 1.254, "holes": -1.023}, "r2scan_gap_at_one_k_point_ev": 0.157, "largest_force_left_ev_angstrom": 0.691, "structure_from_learned_potential": {"lattice_angstrom": [[9.567, 5.524, 0.0], [-9.567, 5.524, 0.0], [0.0, 0.0, 53.065]], "sites_fractional": [["Ga", 0.9947, 0.5, 0.5301], ["Ga", 0.1629, 0.8312, 0.5339], ["Ga", 0.0053, 0.0047, 0.5231], ["Ga", 0.173, 0.3496, 0.5285], ["Ga", 0.3157, 0.6433, 0.5293], ["Ga", 0.3336, 0.168, 0.521], ["Ga", 0.5066, 0.5088, 0.5293], ["Ga", 0.6698, 0.841, 0.5281], ["Ga", 0.4977, 0.0026, 0.5307], ["Ga", 0.6749, 0.3365, 0.5242], ["Ga", 0.8368, 0.6758, 0.5289], ["Ga", 0.8447, 0.1758, 0.532], ["N", 0.1646, 0.6686, 0.518], ["N", 0.3284, 0.9972, 0.5173], ["N", 0.1727, 0.1802, 0.5156], ["N", 0.3445, 0.5024, 0.5142], ["N", 0.4923, 0.8286, 0.5198], ["N", 0.5049, 0.3365, 0.5176], ["N", 0.6708, 0.6747, 0.5163], ["N", 0.8345, 0.0064, 0.5161], ["N", 0.6714, 0.1669, 0.5178], ["N", 0.8319, 0.5073, 0.5157], ["N", 0.0053, 0.8352, 0.5156], ["N", 0.0008, 0.3377, 0.5159], ["Ga", 0.1662, 0.6671, 0.4808], ["Ga", 0.3316, 0.9957, 0.4797], ["Ga", 0.1661, 0.1696, 0.4783], ["Ga", 0.3345, 0.5007, 0.4788], ["Ga", 0.4983, 0.8314, 0.481], ["Ga", 0.5021, 0.3364, 0.4787], ["Ga", 0.6678, 0.6681, 0.4798], ["Ga", 0.832, 0.0012, 0.4794], ["Ga", 0.6681, 0.1652, 0.4801], ["Ga", 0.8353, 0.5025, 0.4791], ["Ga", 0.0011, 0.8317, 0.4795], ["Ga", 0.9993, 0.3336, 0.48], ["N", 0.0, 0.5, 0.4677], ["N", 0.1667, 0.8333, 0.4677], ["N", 0.0, 0.0, 0.4677], ["N", 0.1667, 0.3333, 0.4677], ["N", 0.3333, 0.6667, 0.4677], ["N", 0.3333, 0.1667, 0.4677], ["N", 0.5, 0.5, 0.4677], ["N", 0.6667, 0.8333, 0.4677], ["N", 0.5, 0.0, 0.4677], ["N", 0.6667, 0.3333, 0.4677], ["N", 0.8333, 0.6667, 0.4677], ["N", 0.8333, 0.1667, 0.4677], ["Ga", 0.0, 0.5, 0.4309], ["Ga", 0.1667, 0.8333, 0.4309], ["Ga", 0.0, 0.0, 0.4309], ["Ga", 0.1667, 0.3333, 0.4309], ["Ga", 0.3333, 0.6667, 0.4309], ["Ga", 0.3333, 0.1667, 0.4309], ["Ga", 0.5, 0.5, 0.4309], ["Ga", 0.6667, 0.8333, 0.4309], ["Ga", 0.5, 0.0, 0.4309], ["Ga", 0.6667, 0.3333, 0.4309], ["Ga", 0.8333, 0.6667, 0.4309], ["Ga", 0.8333, 0.1667, 0.4309], ["N", 0.1667, 0.6667, 0.4188], ["N", 0.3333, 1.0, 0.4188], ["N", 0.1667, 0.1667, 0.4188], ["N", 0.3333, 0.5, 0.4188], ["N", 0.5, 0.8333, 0.4188], ["N", 0.5, 0.3333, 0.4188], ["N", 0.6667, 0.6667, 0.4188], ["N", 0.8333, 1.0, 0.4188], ["N", 0.6667, 0.1667, 0.4188], ["N", 0.8333, 0.5, 0.4188], ["N", 0.0, 0.8333, 0.4188], ["N", 1.0, 0.3333, 0.4188], ["Ga", 0.1667, 0.6667, 0.3819], ["Ga", 0.3333, 1.0, 0.3819], ["Ga", 0.1667, 0.1667, 0.3819], ["Ga", 0.3333, 0.5, 0.3819], ["Ga", 0.5, 0.8333, 0.3819], ["Ga", 0.5, 0.3333, 0.3819], ["Ga", 0.6667, 0.6667, 0.3819], ["Ga", 0.8333, 1.0, 0.3819], ["Ga", 0.6667, 0.1667, 0.3819], ["Ga", 0.8333, 0.5, 0.3819], ["Ga", 0.0, 0.8333, 0.3819], ["Ga", 1.0, 0.3333, 0.3819], ["N", 0.0, 0.5, 0.3698], ["N", 0.1667, 0.8333, 0.3698], ["N", 0.0, 0.0, 0.3698], ["N", 0.1667, 0.3333, 0.3698], ["N", 0.3333, 0.6667, 0.3698], ["N", 0.3333, 0.1667, 0.3698], ["N", 0.5, 0.5, 0.3698], ["N", 0.6667, 0.8333, 0.3698], ["N", 0.5, 0.0, 0.3698], ["N", 0.6667, 0.3333, 0.3698], ["N", 0.8333, 0.6667, 0.3698], ["N", 0.8333, 0.1667, 0.3698], ["Ga", 0.0, 0.5, 0.333], ["Ga", 0.1667, 0.8333, 0.333], ["Ga", 0.0, 0.0, 0.333], ["Ga", 0.1667, 0.3333, 0.333], ["Ga", 0.3333, 0.6667, 0.333], ["Ga", 0.3333, 0.1667, 0.333], ["Ga", 0.5, 0.5, 0.333], ["Ga", 0.6667, 0.8333, 0.333], ["Ga", 0.5, 0.0, 0.333], ["Ga", 0.6667, 0.3333, 0.333], ["Ga", 0.8333, 0.6667, 0.333], ["Ga", 0.8333, 0.1667, 0.333], ["N", 0.1667, 0.6667, 0.3209], ["N", 0.3333, 1.0, 0.3209], ["N", 0.1667, 0.1667, 0.3209], ["N", 0.3333, 0.5, 0.3209], ["N", 0.5, 0.8333, 0.3209], ["N", 0.5, 0.3333, 0.3209], ["N", 0.6667, 0.6667, 0.3209], ["N", 0.8333, 1.0, 0.3209], ["N", 0.6667, 0.1667, 0.3209], ["N", 0.8333, 0.5, 0.3209], ["N", 0.0, 0.8333, 0.3209], ["N", 1.0, 0.3333, 0.3209], ["H", 0.3333, 1.0, 0.3017], ["H", 0.1667, 0.1667, 0.3017], ["H", 0.3333, 0.5, 0.3017], ["H", 0.5, 0.8333, 0.3017], ["H", 0.6667, 0.6667, 0.3017], ["H", 0.6667, 0.1667, 0.3017], ["H", 0.8333, 0.5, 0.3017], ["H", 0.0, 0.8333, 0.3017], ["H", 1.0, 0.3333, 0.3017], ["Ga", 0.0074, 0.5028, 0.9953], ["Ga", 0.1619, 0.8333, 0.9958], ["Ga", 0.0039, 0.0034, 0.0082], ["Ga", 0.1866, 0.3446, 0.9934], ["Ga", 0.3352, 0.6662, 0.9998], ["Ga", 0.3376, 0.1721, 0.0074], ["Ga", 0.5084, 0.5139, 0.0009], ["Ga", 0.6789, 0.8257, 0.0005], ["Ga", 0.5055, 0.0034, 0.0069], ["Ga", 0.6689, 0.3389, 0.9983], ["Ga", 0.8288, 0.6755, 0.0023], ["Ga", 0.8372, 0.1624, 0.9982], ["N", 0.1689, 0.6708, 0.0103], ["N", 0.3335, 0.9997, 0.0111], ["N", 0.1701, 0.1726, 0.0118], ["N", 0.3358, 0.5037, 0.0125], ["N", 0.5081, 0.835, 0.01], ["N", 0.5041, 0.3398, 0.012], ["N", 0.6697, 0.6661, 0.017], ["N", 0.8352, 0.9998, 0.0131], ["N", 0.6732, 0.1726, 0.0114], ["N", 0.8401, 0.5066, 0.0092], ["N", 0.0033, 0.8354, 0.0124], ["N", 0.0072, 0.3341, 0.008], ["Ga", 0.1661, 0.666, 0.0478], ["Ga", 0.3311, 0.9974, 0.0502], ["Ga", 0.1671, 0.1705, 0.0505], ["Ga", 0.3331, 0.4998, 0.0488], ["Ga", 0.5005, 0.8302, 0.0494], ["Ga", 0.5037, 0.3377, 0.0497], ["Ga", 0.6668, 0.6662, 0.0517], ["Ga", 0.8309, 0.9999, 0.0502], ["Ga", 0.6704, 0.1702, 0.0494], ["Ga", 0.8356, 0.501, 0.048], ["Ga", 0.0003, 0.831, 0.0501], ["Ga", 0.0025, 0.3348, 0.0468], ["N", 0.0, 0.5, 0.061], ["N", 0.1667, 0.8333, 0.061], ["N", 0.0, 0.0, 0.061], ["N", 0.1667, 0.3333, 0.061], ["N", 0.3333, 0.6667, 0.061], ["N", 0.3333, 0.1667, 0.061], ["N", 0.5, 0.5, 0.061], ["N", 0.6667, 0.8333, 0.061], ["N", 0.5, 0.0, 0.061], ["N", 0.6667, 0.3333, 0.061], ["N", 0.8333, 0.6667, 0.061], ["N", 0.8333, 0.1667, 0.061], ["Ga", 0.0, 0.5, 0.0979], ["Ga", 0.1667, 0.8333, 0.0979], ["Ga", 0.0, 0.0, 0.0979], ["Ga", 0.1667, 0.3333, 0.0979], ["Ga", 0.3333, 0.6667, 0.0979], ["Ga", 0.3333, 0.1667, 0.0979], ["Ga", 0.5, 0.5, 0.0979], ["Ga", 0.6667, 0.8333, 0.0979], ["Ga", 0.5, 0.0, 0.0979], ["Ga", 0.6667, 0.3333, 0.0979], ["Ga", 0.8333, 0.6667, 0.0979], ["Ga", 0.8333, 0.1667, 0.0979], ["N", 0.1667, 0.6667, 0.1099], ["N", 0.3333, 1.0, 0.1099], ["N", 0.1667, 0.1667, 0.1099], ["N", 0.3333, 0.5, 0.1099], ["N", 0.5, 0.8333, 0.1099], ["N", 0.5, 0.3333, 0.1099], ["N", 0.6667, 0.6667, 0.1099], ["N", 0.8333, 1.0, 0.1099], ["N", 0.6667, 0.1667, 0.1099], ["N", 0.8333, 0.5, 0.1099], ["N", 0.0, 0.8333, 0.1099], ["N", 1.0, 0.3333, 0.1099], ["Ga", 0.1667, 0.6667, 0.1468], ["Ga", 0.3333, 1.0, 0.1468], ["Ga", 0.1667, 0.1667, 0.1468], ["Ga", 0.3333, 0.5, 0.1468], ["Ga", 0.5, 0.8333, 0.1468], ["Ga", 0.5, 0.3333, 0.1468], ["Ga", 0.6667, 0.6667, 0.1468], ["Ga", 0.8333, 1.0, 0.1468], ["Ga", 0.6667, 0.1667, 0.1468], ["Ga", 0.8333, 0.5, 0.1468], ["Ga", 0.0, 0.8333, 0.1468], ["Ga", 1.0, 0.3333, 0.1468], ["N", 0.0, 0.5, 0.1589], ["N", 0.1667, 0.8333, 0.1589], ["N", 0.0, 0.0, 0.1589], ["N", 0.1667, 0.3333, 0.1589], ["N", 0.3333, 0.6667, 0.1589], ["N", 0.3333, 0.1667, 0.1589], ["N", 0.5, 0.5, 0.1589], ["N", 0.6667, 0.8333, 0.1589], ["N", 0.5, 0.0, 0.1589], ["N", 0.6667, 0.3333, 0.1589], ["N", 0.8333, 0.6667, 0.1589], ["N", 0.8333, 0.1667, 0.1589], ["Ga", 0.0, 0.5, 0.1958], ["Ga", 0.1667, 0.8333, 0.1958], ["Ga", 0.0, 0.0, 0.1958], ["Ga", 0.1667, 0.3333, 0.1958], ["Ga", 0.3333, 0.6667, 0.1958], ["Ga", 0.3333, 0.1667, 0.1958], ["Ga", 0.5, 0.5, 0.1958], ["Ga", 0.6667, 0.8333, 0.1958], ["Ga", 0.5, 0.0, 0.1958], ["Ga", 0.6667, 0.3333, 0.1958], ["Ga", 0.8333, 0.6667, 0.1958], ["Ga", 0.8333, 0.1667, 0.1958], ["N", 0.1667, 0.6667, 0.2078], ["N", 0.3333, 1.0, 0.2078], ["N", 0.1667, 0.1667, 0.2078], ["N", 0.3333, 0.5, 0.2078], ["N", 0.5, 0.8333, 0.2078], ["N", 0.5, 0.3333, 0.2078], ["N", 0.6667, 0.6667, 0.2078], ["N", 0.8333, 1.0, 0.2078], ["N", 0.6667, 0.1667, 0.2078], ["N", 0.8333, 0.5, 0.2078], ["N", 0.0, 0.8333, 0.2078], ["N", 1.0, 0.3333, 0.2078], ["H", 0.3333, 1.0, 0.2271], ["H", 0.1667, 0.1667, 0.2271], ["H", 0.3333, 0.5, 0.2271], ["H", 0.5, 0.8333, 0.2271], ["H", 0.6667, 0.6667, 0.2271], ["H", 0.6667, 0.1667, 0.2271], ["H", 0.8333, 0.5, 0.2271], ["H", 0.0, 0.8333, 0.2271], ["H", 1.0, 0.3333, 0.2271], ["O", 0.0288, 0.0178, 0.5573], ["Al", 0.3472, 0.508, 0.5804], ["Ba", 0.1622, 0.3919, 0.9164], ["N", 0.9694, 0.7986, 0.6942], ["O", 0.6498, 0.334, 0.9643], ["Ba", 0.9399, 0.7146, 0.7488], ["Al", 0.5666, 0.2429, 0.7231], ["Ba", 0.5056, 0.5644, 0.7265], ["O", 0.5288, 0.5432, 0.8648], ["N", 0.2623, 0.3616, 0.9608], ["Al", 0.1228, 0.8424, 0.9265], ["Al", 0.8716, 0.1049, 0.8893], ["Ba", 0.73, 0.0404, 0.7379], ["O", 0.9586, 0.3039, 0.7141], ["N", 0.6697, 0.6887, 0.6831], ["Al", 0.1116, 0.9699, 0.6825], ["Al", 0.9991, 0.8703, 0.5755], ["Ba", 0.6962, 0.4891, 0.8316], ["Al", 0.4036, 0.544, 0.9514], ["Ba", 0.0439, 0.5512, 0.8118], ["Al", 0.186, 0.6822, 0.9507], ["N", 0.3018, 0.0207, 0.686], ["N", 0.7419, 0.9513, 0.9053], ["N", 0.2035, 0.4591, 0.5583], ["O", 0.4836, 0.0885, 0.7423], ["O", 0.0592, 0.3885, 0.6086], ["O", 0.3568, 0.3847, 0.6012], ["O", 0.401, 0.6667, 0.598], ["N", 0.4157, 0.0132, 0.6283], ["O", 0.9594, 0.2474, 0.6627], ["Al", 0.9401, 0.3034, 0.8574], ["Ba", 0.6042, 0.9934, 0.5978], ["O", 0.6042, 0.3485, 0.6035], ["O", 0.0368, 0.1251, 0.9002], ["O", 0.1607, 0.0802, 0.8583], ["O", 0.5023, 0.2456, 0.837], ["Ba", 0.4044, 0.2183, 0.942], ["Ba", 0.923, 0.8677, 0.8677], ["O", 0.4272, 0.5765, 0.6503], ["Al", 0.8104, 0.822, 0.7024], ["Al", 0.8262, 0.3755, 0.7663], ["N", 0.4762, 0.3268, 0.7091], ["N", 0.1284, 0.8155, 0.5697], ["O", 0.6009, 0.4058, 0.9059], ["Al", 0.3654, 0.9945, 0.766], ["O", 0.807, 0.1031, 0.9652], ["Ba", 0.1321, 0.2186, 0.6325], ["O", 0.0113, 0.7202, 0.8445], ["O", 0.7657, 0.7935, 0.735], ["Ba", 0.0302, 0.6044, 0.8825], ["Al", 0.5058, 0.6687, 0.6227], ["Al", 0.8331, 0.3698, 0.7068], ["O", 0.0314, 0.515, 0.959], ["Al", 0.3527, 0.9394, 0.9046], ["Ba", 0.6024, 0.2131, 0.8786], ["Al", 0.1922, 0.1237, 0.8905], ["Ba", 0.7463, 0.5799, 0.9402], ["O", 0.2497, 0.5346, 0.7242], ["Al", 0.9572, 0.628, 0.578], ["O", 0.6745, 0.2034, 0.7027], ["Al", 0.9757, 0.1672, 0.6905], ["O", 0.3596, 0.2348, 0.6554], ["N", 0.5671, 0.6085, 0.9691], ["Al", 0.6839, 0.6958, 0.575], ["Ba", 0.5635, 0.8854, 0.944], ["O", 0.6096, 0.8303, 0.6385], ["Al", 0.5506, 0.7302, 0.6687], ["Ba", 0.2152, 0.7413, 0.6202], ["Ba", 0.1978, 0.4951, 0.6763], ["Ba", 0.8693, 0.7865, 0.6392], ["Al", 0.0227, 0.3735, 0.5762], ["N", 0.8428, 0.6986, 0.5649], ["O", 0.1126, 0.4247, 0.8495], ["O", 0.9051, 0.2892, 0.8916], ["Ba", 0.5117, 0.7629, 0.8814], ["N", 0.1319, 0.1496, 0.6904], ["Ba", 0.5928, 0.4432, 0.6631], ["O", 0.8672, 0.1186, 0.8553], ["N", 0.9458, 0.4758, 0.5639], ["Ba", 0.2858, 0.822, 0.7122], ["O", 0.9494, 0.6404, 0.611], ["Al", 0.486, 0.4659, 0.8956], ["N", 0.8884, 0.182, 0.5672], ["O", 0.9548, 0.7577, 0.9121], ["Ba", 0.7904, 0.2692, 0.9378], ["O", 0.3291, 0.6612, 0.9633], ["O", 0.0096, 0.5624, 0.7149], ["O", 0.7466, 0.3808, 0.7366], ["O", 0.5076, 0.0583, 0.9216], ["O", 0.8291, 0.4675, 0.6797], ["O", 0.7737, 0.2038, 0.7746], ["O", 0.013, 0.4653, 0.7623], ["O", 0.8353, 0.3654, 0.8441], ["Ba", 0.919, 0.9705, 0.9416], ["Ba", 0.865, 0.3973, 0.6297], ["Al", 0.0772, 0.4655, 0.7324], ["O", 0.7146, 0.8661, 0.5647], ["Al", 0.9776, 0.6367, 0.6864], ["N", 0.5205, 0.5386, 0.5643], ["O", 0.1054, 0.6561, 0.6647], ["O", 0.8092, 0.4814, 0.7893], ["O", 0.4068, 0.9369, 0.8732], ["N", 0.1449, 0.8222, 0.961], ["Al", 0.538, 0.4515, 0.5952], ["Al", 0.8901, 0.0239, 0.5735], ["Al", 0.3164, 0.0538, 0.6513], ["O", 0.1252, 0.9698, 0.6468], ["Ba", 0.5993, 0.0356, 0.6666], ["O", 0.9326, 0.9458, 0.5992], ["N", 0.4421, 0.5702, 0.9173], ["O", 0.4218, 0.99, 0.7954], ["N", 0.2304, 0.7513, 0.9172], ["N", 0.2286, 0.0097, 0.9097], ["Al", 0.3231, 0.2017, 0.6908], ["O", 0.4677, 0.7969, 0.6872], ["N", 0.7007, 0.7471, 0.9689], ["Ba", 0.3025, 0.3352, 0.8435], ["O", 0.4911, 0.0358, 0.5635], ["Ba", 0.2819, 0.9669, 0.8361], ["Ba", 0.365, 0.1221, 0.5904], ["Ba", 0.6618, 0.1358, 0.8147], ["O", 0.6337, 0.6336, 0.6079], ["O", 0.8325, 0.9974, 0.6966], ["O", 0.2012, 0.8735, 0.7568], ["O", 0.3211, 0.3029, 0.8919]]}, "structure_after_r2scan": {"lattice_angstrom": [[9.567, 5.524, 0.0], [-9.567, 5.524, 0.0], [0.0, 0.0, 53.065]], "sites_fractional": [["Ga", 0.994, 0.493, 0.5312], ["Ga", 0.1578, 0.826, 0.5347], ["Ga", 0.003, 0.0009, 0.524], ["Ga", 0.1681, 0.3434, 0.5296], ["Ga", 0.3251, 0.6549, 0.5262], ["Ga", 0.3318, 0.1647, 0.5228], ["Ga", 0.5011, 0.5017, 0.5298], ["Ga", 0.6681, 0.8352, 0.5282], ["Ga", 0.4956, 0.0012, 0.531], ["Ga", 0.6751, 0.335, 0.5254], ["Ga", 0.8332, 0.6703, 0.5294], ["Ga", 0.8393, 0.169, 0.5326], ["N", 0.1631, 0.6649, 0.5183], ["N", 0.3254, 0.9935, 0.5175], ["N", 0.1703, 0.1752, 0.516], ["N", 0.3391, 0.4998, 0.5149], ["N", 0.4958, 0.8309, 0.5186], ["N", 0.5033, 0.333, 0.5174], ["N", 0.6662, 0.6684, 0.5165], ["N", 0.832, 0.0012, 0.5162], ["N", 0.6682, 0.1643, 0.518], ["N", 0.8331, 0.5047, 0.516], ["N", 0.0018, 0.8315, 0.5159], ["N", 0.9971, 0.3317, 0.5162], ["Ga", 0.1646, 0.6665, 0.4808], ["Ga", 0.3312, 0.9957, 0.4802], ["Ga", 0.1662, 0.1692, 0.4789], ["Ga", 0.3339, 0.4995, 0.4791], ["Ga", 0.4997, 0.8329, 0.4804], ["Ga", 0.5018, 0.3354, 0.4792], ["Ga", 0.6675, 0.6673, 0.4801], ["Ga", 0.8322, 0.0011, 0.4798], ["Ga", 0.6681, 0.1655, 0.4805], ["Ga", 0.835, 0.5021, 0.4796], ["Ga", 0.0006, 0.8314, 0.4798], ["Ga", 0.9987, 0.3329, 0.4804], ["N", 0.0, 0.5, 0.4677], ["N", 0.1667, 0.8333, 0.4677], ["N", 0.0, 0.0, 0.4677], ["N", 0.1667, 0.3333, 0.4677], ["N", 0.3333, 0.6667, 0.4677], ["N", 0.3333, 0.1667, 0.4677], ["N", 0.5, 0.5, 0.4677], ["N", 0.6667, 0.8333, 0.4677], ["N", 0.5, 0.0, 0.4677], ["N", 0.6667, 0.3333, 0.4677], ["N", 0.8333, 0.6667, 0.4677], ["N", 0.8333, 0.1667, 0.4677], ["Ga", 0.0, 0.5, 0.4309], ["Ga", 0.1667, 0.8333, 0.4309], ["Ga", 0.0, 0.0, 0.4309], ["Ga", 0.1667, 0.3333, 0.4309], ["Ga", 0.3333, 0.6667, 0.4309], ["Ga", 0.3333, 0.1667, 0.4309], ["Ga", 0.5, 0.5, 0.4309], ["Ga", 0.6667, 0.8333, 0.4309], ["Ga", 0.5, 0.0, 0.4309], ["Ga", 0.6667, 0.3333, 0.4309], ["Ga", 0.8333, 0.6667, 0.4309], ["Ga", 0.8333, 0.1667, 0.4309], ["N", 0.1667, 0.6667, 0.4188], ["N", 0.3333, 1.0, 0.4188], ["N", 0.1667, 0.1667, 0.4188], ["N", 0.3333, 0.5, 0.4188], ["N", 0.5, 0.8333, 0.4188], ["N", 0.5, 0.3333, 0.4188], ["N", 0.6667, 0.6667, 0.4188], ["N", 0.8333, 1.0, 0.4188], ["N", 0.6667, 0.1667, 0.4188], ["N", 0.8333, 0.5, 0.4188], ["N", 0.0, 0.8333, 0.4188], ["N", 1.0, 0.3333, 0.4188], ["Ga", 0.1667, 0.6667, 0.3819], ["Ga", 0.3333, 1.0, 0.3819], ["Ga", 0.1667, 0.1667, 0.3819], ["Ga", 0.3333, 0.5, 0.3819], ["Ga", 0.5, 0.8333, 0.3819], ["Ga", 0.5, 0.3333, 0.3819], ["Ga", 0.6667, 0.6667, 0.3819], ["Ga", 0.8333, 1.0, 0.3819], ["Ga", 0.6667, 0.1667, 0.3819], ["Ga", 0.8333, 0.5, 0.3819], ["Ga", 0.0, 0.8333, 0.3819], ["Ga", 1.0, 0.3333, 0.3819], ["N", 0.0, 0.5, 0.3698], ["N", 0.1667, 0.8333, 0.3698], ["N", 0.0, 0.0, 0.3698], ["N", 0.1667, 0.3333, 0.3698], ["N", 0.3333, 0.6667, 0.3698], ["N", 0.3333, 0.1667, 0.3698], ["N", 0.5, 0.5, 0.3698], ["N", 0.6667, 0.8333, 0.3698], ["N", 0.5, 0.0, 0.3698], ["N", 0.6667, 0.3333, 0.3698], ["N", 0.8333, 0.6667, 0.3698], ["N", 0.8333, 0.1667, 0.3698], ["Ga", 0.0, 0.5, 0.333], ["Ga", 0.1667, 0.8333, 0.333], ["Ga", 0.0, 0.0, 0.333], ["Ga", 0.1667, 0.3333, 0.333], ["Ga", 0.3333, 0.6667, 0.333], ["Ga", 0.3333, 0.1667, 0.333], ["Ga", 0.5, 0.5, 0.333], ["Ga", 0.6667, 0.8333, 0.333], ["Ga", 0.5, 0.0, 0.333], ["Ga", 0.6667, 0.3333, 0.333], ["Ga", 0.8333, 0.6667, 0.333], ["Ga", 0.8333, 0.1667, 0.333], ["N", 0.1667, 0.6667, 0.3209], ["N", 0.3333, 1.0, 0.3209], ["N", 0.1667, 0.1667, 0.3209], ["N", 0.3333, 0.5, 0.3209], ["N", 0.5, 0.8333, 0.3209], ["N", 0.5, 0.3333, 0.3209], ["N", 0.6667, 0.6667, 0.3209], ["N", 0.8333, 1.0, 0.3209], ["N", 0.6667, 0.1667, 0.3209], ["N", 0.8333, 0.5, 0.3209], ["N", 0.0, 0.8333, 0.3209], ["N", 1.0, 0.3333, 0.3209], ["H", 0.3333, 1.0, 0.3017], ["H", 0.1667, 0.1667, 0.3017], ["H", 0.3333, 0.5, 0.3017], ["H", 0.5, 0.8333, 0.3017], ["H", 0.6667, 0.6667, 0.3017], ["H", 0.6667, 0.1667, 0.3017], ["H", 0.8333, 0.5, 0.3017], ["H", 0.0, 0.8333, 0.3017], ["H", 1.0, 0.3333, 0.3017], ["Ga", 0.004, 0.4997, 0.9966], ["Ga", 0.1627, 0.833, 0.996], ["Ga", 0.0028, 0.0031, 0.009], ["Ga", 0.181, 0.3392, 0.9946], ["Ga", 0.3354, 0.6669, 0.9998], ["Ga", 0.3391, 0.1668, 0.003], ["Ga", 0.5047, 0.5106, 0.0014], ["Ga", 0.6707, 0.8231, 0.0008], ["Ga", 0.4973, 0.0127, 0.9953], ["Ga", 0.6653, 0.3371, 0.9982], ["Ga", 0.8273, 0.6739, 0.0011], ["Ga", 0.8312, 0.1596, 0.9986], ["N", 0.1663, 0.6673, 0.0105], ["N", 0.325, 0.9929, 0.0128], ["N", 0.1706, 0.1707, 0.0117], ["N", 0.3327, 0.5019, 0.0127], ["N", 0.5053, 0.8369, 0.0098], ["N", 0.5018, 0.339, 0.0123], ["N", 0.6683, 0.6642, 0.0167], ["N", 0.833, 0.9973, 0.0131], ["N", 0.671, 0.1733, 0.0113], ["N", 0.8378, 0.5062, 0.0095], ["N", 0.0001, 0.8341, 0.0121], ["N", 0.0038, 0.3309, 0.009], ["Ga", 0.1665, 0.6664, 0.0476], ["Ga", 0.3323, 0.9972, 0.0489], ["Ga", 0.1703, 0.1715, 0.0496], ["Ga", 0.3328, 0.5006, 0.0486], ["Ga", 0.4998, 0.8341, 0.0474], ["Ga", 0.5017, 0.3352, 0.049], ["Ga", 0.6665, 0.666, 0.0513], ["Ga", 0.8301, 0.9998, 0.0501], ["Ga", 0.6664, 0.1671, 0.0479], ["Ga", 0.8341, 0.5, 0.0476], ["Ga", 0.0006, 0.8301, 0.0496], ["Ga", 0.0013, 0.3338, 0.0468], ["N", 0.0, 0.5, 0.061], ["N", 0.1667, 0.8333, 0.061], ["N", 0.0, 0.0, 0.061], ["N", 0.1667, 0.3333, 0.061], ["N", 0.3333, 0.6667, 0.061], ["N", 0.3333, 0.1667, 0.061], ["N", 0.5, 0.5, 0.061], ["N", 0.6667, 0.8333, 0.061], ["N", 0.5, 0.0, 0.061], ["N", 0.6667, 0.3333, 0.061], ["N", 0.8333, 0.6667, 0.061], ["N", 0.8333, 0.1667, 0.061], ["Ga", 0.0, 0.5, 0.0979], ["Ga", 0.1667, 0.8333, 0.0979], ["Ga", 0.0, 0.0, 0.0979], ["Ga", 0.1667, 0.3333, 0.0979], ["Ga", 0.3333, 0.6667, 0.0979], ["Ga", 0.3333, 0.1667, 0.0979], ["Ga", 0.5, 0.5, 0.0979], ["Ga", 0.6667, 0.8333, 0.0979], ["Ga", 0.5, 0.0, 0.0979], ["Ga", 0.6667, 0.3333, 0.0979], ["Ga", 0.8333, 0.6667, 0.0979], ["Ga", 0.8333, 0.1667, 0.0979], ["N", 0.1667, 0.6667, 0.1099], ["N", 0.3333, 1.0, 0.1099], ["N", 0.1667, 0.1667, 0.1099], ["N", 0.3333, 0.5, 0.1099], ["N", 0.5, 0.8333, 0.1099], ["N", 0.5, 0.3333, 0.1099], ["N", 0.6667, 0.6667, 0.1099], ["N", 0.8333, 1.0, 0.1099], ["N", 0.6667, 0.1667, 0.1099], ["N", 0.8333, 0.5, 0.1099], ["N", 0.0, 0.8333, 0.1099], ["N", 1.0, 0.3333, 0.1099], ["Ga", 0.1667, 0.6667, 0.1468], ["Ga", 0.3333, 1.0, 0.1468], ["Ga", 0.1667, 0.1667, 0.1468], ["Ga", 0.3333, 0.5, 0.1468], ["Ga", 0.5, 0.8333, 0.1468], ["Ga", 0.5, 0.3333, 0.1468], ["Ga", 0.6667, 0.6667, 0.1468], ["Ga", 0.8333, 1.0, 0.1468], ["Ga", 0.6667, 0.1667, 0.1468], ["Ga", 0.8333, 0.5, 0.1468], ["Ga", 0.0, 0.8333, 0.1468], ["Ga", 1.0, 0.3333, 0.1468], ["N", 0.0, 0.5, 0.1589], ["N", 0.1667, 0.8333, 0.1589], ["N", 0.0, 0.0, 0.1589], ["N", 0.1667, 0.3333, 0.1589], ["N", 0.3333, 0.6667, 0.1589], ["N", 0.3333, 0.1667, 0.1589], ["N", 0.5, 0.5, 0.1589], ["N", 0.6667, 0.8333, 0.1589], ["N", 0.5, 0.0, 0.1589], ["N", 0.6667, 0.3333, 0.1589], ["N", 0.8333, 0.6667, 0.1589], ["N", 0.8333, 0.1667, 0.1589], ["Ga", 0.0, 0.5, 0.1958], ["Ga", 0.1667, 0.8333, 0.1958], ["Ga", 0.0, 0.0, 0.1958], ["Ga", 0.1667, 0.3333, 0.1958], ["Ga", 0.3333, 0.6667, 0.1958], ["Ga", 0.3333, 0.1667, 0.1958], ["Ga", 0.5, 0.5, 0.1958], ["Ga", 0.6667, 0.8333, 0.1958], ["Ga", 0.5, 0.0, 0.1958], ["Ga", 0.6667, 0.3333, 0.1958], ["Ga", 0.8333, 0.6667, 0.1958], ["Ga", 0.8333, 0.1667, 0.1958], ["N", 0.1667, 0.6667, 0.2078], ["N", 0.3333, 1.0, 0.2078], ["N", 0.1667, 0.1667, 0.2078], ["N", 0.3333, 0.5, 0.2078], ["N", 0.5, 0.8333, 0.2078], ["N", 0.5, 0.3333, 0.2078], ["N", 0.6667, 0.6667, 0.2078], ["N", 0.8333, 1.0, 0.2078], ["N", 0.6667, 0.1667, 0.2078], ["N", 0.8333, 0.5, 0.2078], ["N", 0.0, 0.8333, 0.2078], ["N", 1.0, 0.3333, 0.2078], ["H", 0.3333, 1.0, 0.2271], ["H", 0.1667, 0.1667, 0.2271], ["H", 0.3333, 0.5, 0.2271], ["H", 0.5, 0.8333, 0.2271], ["H", 0.6667, 0.6667, 0.2271], ["H", 0.6667, 0.1667, 0.2271], ["H", 0.8333, 0.5, 0.2271], ["H", 0.0, 0.8333, 0.2271], ["H", 1.0, 0.3333, 0.2271], ["O", 0.0147, 0.0043, 0.5583], ["Al", 0.3332, 0.4843, 0.5814], ["Ba", 0.1482, 0.3629, 0.9169], ["N", 0.9388, 0.7566, 0.6942], ["O", 0.6499, 0.3454, 0.964], ["Ba", 0.9095, 0.6655, 0.7489], ["Al", 0.5339, 0.2012, 0.7235], ["Ba", 0.4745, 0.5227, 0.7268], ["O", 0.4982, 0.5146, 0.8632], ["N", 0.2534, 0.3495, 0.962], ["Al", 0.1013, 0.8161, 0.9267], ["Al", 0.8489, 0.0744, 0.8906], ["Ba", 0.6824, 0.9862, 0.7369], ["O", 0.9271, 0.26, 0.7136], ["N", 0.6352, 0.6419, 0.6846], ["Al", 0.082, 0.93, 0.6831], ["Al", 0.9864, 0.8565, 0.5763], ["Ba", 0.6691, 0.4556, 0.8331], ["Al", 0.39, 0.529, 0.9518], ["Ba", 0.0108, 0.5102, 0.8118], ["Al", 0.1726, 0.6655, 0.9511], ["N", 0.2701, 0.9831, 0.6873], ["N", 0.7243, 0.9151, 0.906], ["N", 0.1827, 0.4181, 0.5614], ["O", 0.4514, 0.0481, 0.7432], ["O", 0.034, 0.3612, 0.6105], ["O", 0.35, 0.3696, 0.6035], ["O", 0.3869, 0.6445, 0.5988], ["N", 0.3945, 0.9801, 0.6296], ["O", 0.9147, 0.1886, 0.6627], ["Al", 0.9137, 0.2689, 0.8582], ["Ba", 0.5707, 0.9448, 0.5987], ["O", 0.5928, 0.3276, 0.603], ["O", 0.0158, 0.0979, 0.901], ["O", 0.1293, 0.0474, 0.8579], ["O", 0.4691, 0.2109, 0.836], ["Ba", 0.3982, 0.1914, 0.9395], ["Ba", 0.8927, 0.8351, 0.8691], ["O", 0.3956, 0.551, 0.6519], ["Al", 0.7789, 0.7751, 0.7036], ["Al", 0.7943, 0.3265, 0.7659], ["N", 0.4443, 0.287, 0.7099], ["N", 0.1161, 0.8021, 0.5701], ["O", 0.5822, 0.376, 0.9017], ["Al", 0.3326, 0.945, 0.766], ["O", 0.8113, 0.1055, 0.9652], ["Ba", 0.1025, 0.1758, 0.633], ["O", 0.9748, 0.681, 0.8439], ["O", 0.7339, 0.7447, 0.7362], ["Ba", 0.0075, 0.5739, 0.8823], ["Al", 0.4835, 0.6352, 0.6242], ["Al", 0.802, 0.3291, 0.7069], ["O", 0.024, 0.5002, 0.9607], ["Al", 0.3245, 0.9058, 0.903], ["Ba", 0.581, 0.1744, 0.8777], ["Al", 0.1668, 0.093, 0.8899], ["Ba", 0.7047, 0.5655, 0.9362], ["O", 0.2177, 0.4923, 0.7235], ["Al", 0.9484, 0.6146, 0.5784], ["O", 0.6419, 0.1637, 0.7029], ["Al", 0.9418, 0.1202, 0.6912], ["O", 0.3308, 0.1964, 0.656], ["N", 0.5547, 0.6067, 0.9697], ["Al", 0.6705, 0.6771, 0.5756], ["Ba", 0.5538, 0.8802, 0.9444], ["O", 0.5922, 0.7957, 0.6401], ["Al", 0.5261, 0.6991, 0.6707], ["Ba", 0.1919, 0.706, 0.6233], ["Ba", 0.1572, 0.4382, 0.6758], ["Ba", 0.8427, 0.7564, 0.64], ["Al", 0.0077, 0.3501, 0.5778], ["N", 0.8319, 0.6839, 0.5654], ["O", 0.0854, 0.3912, 0.85], ["O", 0.883, 0.2584, 0.8927], ["Ba", 0.489, 0.7348, 0.8829], ["N", 0.1015, 0.1106, 0.6905], ["Ba", 0.5636, 0.4038, 0.6639], ["O", 0.8406, 0.0845, 0.8567], ["N", 0.9385, 0.4611, 0.5647], ["Ba", 0.2599, 0.7805, 0.7109], ["O", 0.9327, 0.618, 0.6113], ["Al", 0.4614, 0.432, 0.8934], ["N", 0.8684, 0.1634, 0.568], ["O", 0.9344, 0.7294, 0.9122], ["Ba", 0.7977, 0.2811, 0.9399], ["O", 0.3191, 0.6495, 0.9632], ["O", 0.9721, 0.5152, 0.7152], ["O", 0.7142, 0.3382, 0.7369], ["O", 0.4832, 0.0276, 0.9185], ["O", 0.8019, 0.426, 0.6789], ["O", 0.7432, 0.1542, 0.7732], ["O", 0.9812, 0.4209, 0.7622], ["O", 0.8072, 0.3287, 0.845], ["Ba", 0.9054, 0.9505, 0.9433], ["Ba", 0.8298, 0.3654, 0.6273], ["Al", 0.0455, 0.4219, 0.7322], ["O", 0.7007, 0.8475, 0.5646], ["Al", 0.949, 0.5953, 0.6867], ["N", 0.5079, 0.5193, 0.5648], ["O", 0.0872, 0.6205, 0.6672], ["O", 0.7711, 0.4204, 0.7906], ["O", 0.3739, 0.8948, 0.8717], ["N", 0.1298, 0.8048, 0.9613], ["Al", 0.5265, 0.4313, 0.5953], ["Al", 0.8731, 0.007, 0.5741], ["Al", 0.2922, 0.0167, 0.6529], ["O", 0.1008, 0.9304, 0.6472], ["Ba", 0.6034, 0.0152, 0.6656], ["O", 0.9141, 0.9273, 0.5998], ["N", 0.43, 0.5352, 0.9177], ["O", 0.3885, 0.9426, 0.7956], ["N", 0.2078, 0.7237, 0.9173], ["N", 0.2059, 0.9808, 0.9089], ["Al", 0.2914, 0.1621, 0.6917], ["O", 0.4675, 0.7869, 0.6898], ["N", 0.6902, 0.7401, 0.9692], ["Ba", 0.2711, 0.3, 0.8419], ["O", 0.4792, 0.0152, 0.5641], ["Ba", 0.2481, 0.9306, 0.8359], ["Ba", 0.353, 0.0987, 0.5928], ["Ba", 0.6281, 0.1115, 0.8134], ["O", 0.6188, 0.6113, 0.6084], ["O", 0.8021, 0.9505, 0.6978], ["O", 0.1699, 0.8211, 0.757], ["O", 0.2964, 0.2721, 0.8907]]}, "definitions": "The barrier for holes is the channel's valence edge less the insulator's, and that for electrons is the insulator's conduction edge less the channel's. By our own rule, the glass's valence edge passes over one filled level for every 20 anions, which in oxides usually puts it 0.2 to 0.7 eV under the highest, and with nitrogen can put it further. Its conduction edge passes over up to as many empty levels that are spread over fewer than ten atoms.", "run_times": ["r²SCAN and HSE06 on the channel's crystal (4 atoms): 11 s on 16 vCPUs (Intel Xeon).", "melt, quench and vibrations of the glass with PET-MAD, 6 runs (108 atoms): 1,152 to 2,392 s each on 4 vCPUs (AMD EPYC, Intel Xeon).", "r²SCAN relaxation of the glass in the DFT code, 6 runs (108 atoms): 239 to 1,113 s each on 16 vCPUs (AMD EPYC, Intel Xeon).", "levels of the glass in the DFT code, once with HSE06 and twice with dielectric-dependent PBE0, 6 runs (108 atoms): 240 to 511 s each on 16 vCPUs (AMD EPYC, Intel Xeon).", "melt and quench of the insulator on the channel with PET-MAD, 10 runs (293 atoms): 1,005 to 2,079 s each on 16 vCPUs (AMD EPYC, Intel Xeon).", "r²SCAN relaxation of the stack in the DFT code, 10 runs (383 atoms): 418 to 1,424 s each on 16 vCPUs (AMD EPYC, Intel Xeon)."]}